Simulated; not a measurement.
{"formula": "ScMgZn2", "space_group": "P6_3/mmc", "property": "electric field gradients and quadrupole couplings", "method": {"name": "r²SCAN", "program": "dft", "known_error": "In our tests on 74 crystals, 83 quadrupole couplings of various elements lay typically 10% from the measured ones, and within 25% four times in five, though small ones can be far off."}, "notes": ["The gradients are for atoms at rest. Vzz is the tensor's principal value of largest size. A coupling is the size of eQVzz/h, for the isotope's tabulated quadrupole moment Q (Stone, IAEA, INDC(NDS)-0833, 2021)."], "caution": "Some of these results are doubtful; see the notes after them.", "structure": {"cell": {"a": 4.547, "c": 8.066}, "sites": [["Sc", "2c", "1/3", "2/3", 0.25], ["Mg", "2a", 0, 0, 0], ["Zn", "4f", "1/3", "2/3", 0.5954]], "relaxed_in": "r²SCAN", "starting_structure": "a calculated one from the Open Quantum Materials Database"}, "values": {"sites": {"Sc": {"Vzz_1e21_V_per_m2": -1.15, "asymmetry": 0.0, "Vzz_axis": "along c (towards a neighbouring Zn)", "isotope": "45Sc", "quadrupole_coupling_size_MHz": 6.12, "highest_NQR_line_MHz": 1.31}, "Mg": {"Vzz_1e21_V_per_m2": 1.61, "asymmetry": 0.0, "isotope": "25Mg", "quadrupole_coupling_size_MHz": 7.76, "highest_NQR_line_MHz": 2.33}, "Zn": {"Vzz_1e21_V_per_m2": -1.28, "asymmetry": 0.0, "isotope": "67Zn", "quadrupole_coupling_size_MHz": 3.78, "highest_NQR_line_MHz": 1.13}}}, "ground_state": {"method": "r²SCAN", "program": "dft", "energy_above_hull_meV_per_atom": 36, "magnetic_order": "none"}, "notes_on_the_results": {"notes": ["At Mg and Zn, a coarser mesh of k-points may change the gradient by up to a quarter, or by 0.04 × 10²¹ V/m² where it is small.", "The remaining notes are on the crystal's structure and ground state.", "The crystal lies 36 meV per atom above another structure of this formula, one from the Materials Project in space group Fm-3m."]}, "run_times": {"this_property": ["r²SCAN single point with electric field gradients (8 atoms, 3,240 k-points): 11 s on 16 vCPUs (Intel Xeon).", "r²SCAN single point with electric field gradients (8 atoms, 1,568 k-points): 32 s on 4 vCPUs (Intel Xeon).", "Together these used 5.1 vCPU-minutes."]}}